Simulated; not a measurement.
{"formula": "AgPu2S4", "space_group": "Fd-3m", "property": "optical response and colour of a metal", "method": {"name": "r²SCAN+rVV10", "program": "dft", "known_error": "In our tests on 21 metals, its reflectance near 633 nm missed the measured one by 4 percentage points in the median, but by 19 to 28 in copper, TiN and AuAl₂, and in an earlier test by 38 in VN."}, "notes": ["The spectrum is that of independent particles, without local fields or spin–orbit coupling. The free electrons' damping isn't calculated, but taken as 0.1 eV. The transitions between bands are smeared by 0.1 eV, and their lifetimes, which would smooth peaks and dips, are left out.", "A reflectance is a flat surface's at normal incidence, and the colour is that of its mirror reflection in daylight. They and ε are means over polarisations. The film is free-standing and has that mean ε, and the sunlight is AM1.5G. The sphere is far smaller than the wavelength, and a value for a range is a mean over photon energy.", "These are the figures of the magnetic order that is given, and can change much with that order. The plasma energy and colour can be far off if the moments are false. Correlation, which makes the electrons of a narrow f band heavier, is left out, so the real plasma energies are probably lower. Its magnetic order, with its orbitals, has less symmetry than the structure, and so adds to any difference between polarisations. Domains, or warmth, would average that part out. r²SCAN+rVV10 misplaces the f levels of Pu, so the transitions from or to them are unreliable.", "The lowest plasmon is taken as the first energy at which ε₁ rises through zero with an ε₂ under 2, or under 5 if that zero is sharp. The strongest peak of energy loss can lie far higher. Over 8 eV ε₁ often grazes zero, so the plasmon can be many eV wide, and another zero could have counted. Its energy hasn't been tested against measurement.", "The remaining notes are on the crystal's structure and ground state.", "A partly filled 5f shell has several states in r²SCAN, and a calculation can end in one that is up to 0.1 eV per atom above the lowest, with another gap and another ranking of the magnetic orders.", "r²SCAN puts the filled 5f levels of plutonium too high and the empty ones too low, which can close a gap, and then makes its magnetic order unreliable.", "r²SCAN+rVV10 can give a metal moments that are too large, or that the real one lacks, and can choose the wrong order."], "caution": "The crystal's structure or ground state is in some doubt; see the notes after the results.", "values": {"unscreened_plasma_energy_of_free_electrons_eV": 0.61, "polarisation_of_plasmon_and_onset": "in the direction in which the crystal conducts best", "lowest_plasmon_eV": 14.97, "interband_onset_eV": null, "reflectance_percent": {"450 nm": 25, "550 nm": 23, "633 nm": 25, "650 nm": 24}, "permittivity_at_633_nm": {"ε1": 7.4, "ε2": 3.6}, "interband_ε2": {"0.5 eV": 2.0, "0.75 eV": 3.9, "1 eV": 3.5, "1.25 eV": 3.1, "1.5 eV": 3.6, "2 eV": 3.7, "3 eV": 3.5, "5 eV": 5.5}, "colour_CIELAB": {"L*": 56, "a*": 3, "b*": -2, "C*": 3}, "sunlight_absorbed_by_an_opaque_piece_percent": 75, "daylight_through_a_10_nm_film_percent": 65, "width_of_hyperbolic_range_eV": null, "absorption_of_a_small_sphere_in_water_um2_per_um3": {"400 to 700 nm": 7.4, "700 to 1350 nm": 3.6}, "mean_interband_ε2_from_800_to_2500_nm": 3.3}, "structure": {"origin_choice": 2, "cell": {"a": 11.302}, "sites": [["Ag", "8a", 0.125, 0.125, 0.125], ["Pu", "16d", 0.5, 0.5, 0.5], ["S", "32e", 0.2584, 0.2584, 0.2584]], "relaxed_in": "r²SCAN+rVV10", "starting_structure": "a calculated one from the Alexandria database"}, "ground_state": {"method": "r²SCAN+rVV10", "program": "dft", "energy_above_hull_meV_per_atom": 71, "magnetic_order": "ferromagnetic"}, "notes_on_the_results": {"notes": ["The free electrons' plasma energy is 0.61 eV (0.7 along c, 0.7 along a and 0.4 along b). The plasmon is given for light polarised in the direction in which the crystal conducts best. That polarisation's ε₁ first rises through zero at 0.22 eV, but with an ε₂ of 6.6 that is too damped to count as a plasmon. The lowest zero that is sharp, or has little loss, is the plasmon at 14.97 eV.", "Up to 8 eV, the mean ε₂ of the transitions between bands has local peaks of 4.4 at 0.8 eV, 3.8 at 2.1 eV and 6.4 at 3.4 eV. For light polarised in the direction in which the crystal conducts best, the ε₂ of the transitions between bands is already over 1 at 0.3 eV, the lowest energy that is looked at, so no onset is given. A clear window, in which it stays under 1 just above the plasmon, is looked for only where the plasmon lies under 5 eV.", "The absorption of a small sphere of it in water has no strong, clear peak between 0.5 and 5 eV, but rises to 38 μm² per μm³ by 5 eV. The sphere's plasmon needs ε₁ near −3.5 and a small ε₂.", "The order of its spins splits polarisations that the structure makes alike, so its contrast between polarisations and any hyperbolic range may owe something to that order, and aren't given as values.", "The remaining notes are on the crystal's structure and ground state.", "The ground state's moments on plutonium are the spins alone, without the orbital moments that spin–orbit coupling brings. The real moments on plutonium, and their order, may be quite different, or they may vanish."]}, "run_times": {"this_property": ["r²SCAN+rVV10 single point with independent-particle optics (14 atoms, 7×7×7 k-mesh, 148 empty bands, k·p interpolation between the k-points, spin-polarised): 19 min on 32 vCPUs (Intel Xeon)."]}}